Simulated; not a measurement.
{"series": "On ScF₃(100) at its fivefold site, one Sc atom takes one NH₂ after another", "what_changes": "their number", "about": "These values are gathered from the members' own records, and the series may have further members that aren't given here. A pair of members is compared in the methods that have both. The methods disagree on it if two put it in opposite orders, each by more than any stated margin, and it's otherwise too close to tell if one is within that margin. Signs are counted likewise. A percentage is null where the mean size is within the margin. Agreement between methods doesn't show that they're right.", "quantities": [{"quantity": "the energy to take up the last ligand from its acid, in eV", "methods_and_checks": ["A model of a step in thermal atomic layer etching. Materials and reagents are varied systematically, so this pair needn't be a known or workable etch. Each value is the energy of its equation's right side less the left, so a large positive one is a very unfavourable step. What isn't in square brackets is a gas. Each gas is the one written molecule, though some would condense or form dimers, as those of Al and Ga do strongly. Plane-wave PAW DFT, with no zero-point terms. Learned potentials proposed the structures, r²SCAN+rVV10 converged them, and any other method is a single point on those. RPBE has no dispersion term, so can put a state that dispersion binds, as it does a large adsorbed molecule, far too high. This sort missed our check against the temperatures at which chlorosilanes and TiCl₄ begin to etch fluoride powders, which tests only an order. Over 17 cases, the energy of an atom's whole removal from one flat face in r²SCAN+rVV10 put 28 of 38 like pairs (74%) in the measured order, where the mark was 75% and chance gives 50%. Those cases rest on seven slabs, and no other ligand or sort of surface was tested. With two or more ligands on the atom, one search alone can miss a far lower form. "], "members": [{"member": "1", "note": "[surface] + NH₃ → [Sc with 1 NH₂] + HF. Its own record lists a doubt.", "r²SCAN+rVV10": 1.02, "HSE06-D3(BJ)": 1.02, "rev-vdW-DF2": 1.02, "RPBE": 1.21, "ωB97M-V": 0.91}, {"member": "2", "note": "[Sc with 1 NH₂] + NH₃ → [Sc with 2 NH₂] + HF. Its own record lists a doubt.", "r²SCAN+rVV10": 1.25, "HSE06-D3(BJ)": 1.17, "rev-vdW-DF2": 1.22, "RPBE": 1.36, "ωB97M-V": 1.22}, {"member": "3", "note": "[Sc with 2 NH₂] + NH₃ → [Sc with 3 NH₂] + HF. With 3 NH₂, 1 NH₂ lies under the surface, and no way there was calculated. So that state's energy isn't that of binding on top. By a learned potential, the surface with 3 NH₂ on its Sc atom and 3 F fewer is metastable by about 0.3 eV. Its own record lists a doubt.", "r²SCAN+rVV10": 1.49, "HSE06-D3(BJ)": 1.43, "rev-vdW-DF2": 1.45, "RPBE": 1.72, "ωB97M-V": 1.5}], "agreement": {"margin": 0.03, "all methods but RPBE": {"on_each_member's_sign": {"agree": 3, "disagree": 0}, "on_each_pair's_order": {"agree": 3, "disagree": 0}}, "all methods": {"on_each_member's_sign": {"agree": 3, "disagree": 0}, "on_each_pair's_order": {"agree": 3, "disagree": 0}}, "HSE06-D3(BJ) against r²SCAN+rVV10": {"on_each_member's_sign": {"agree": 3, "disagree": 0}, "on_each_pair's_order": {"agree": 3, "disagree": 0}, "mean_difference": -0.0467, "mean_absolute_difference_as_percent_of_the_mean_size": 3.7, "mean_absolute_difference_in_changes_between_members_as_percent_of_their_mean_size": 17.0}, "rev-vdW-DF2 against r²SCAN+rVV10": {"on_each_member's_sign": {"agree": 3, "disagree": 0}, "on_each_pair's_order": {"agree": 3, "disagree": 0}, "mean_difference": -0.0233, "mean_absolute_difference_as_percent_of_the_mean_size": 1.9, "mean_absolute_difference_in_changes_between_members_as_percent_of_their_mean_size": 8.5}, "ωB97M-V against r²SCAN+rVV10": {"on_each_member's_sign": {"agree": 3, "disagree": 0}, "on_each_pair's_order": {"agree": 3, "disagree": 0}, "mean_difference": -0.0433, "mean_absolute_difference_as_percent_of_the_mean_size": 4.0, "mean_absolute_difference_in_changes_between_members_as_percent_of_their_mean_size": 25.5}, "RPBE against r²SCAN+rVV10": {"on_each_member's_sign": {"agree": 3, "disagree": 0}, "on_each_pair's_order": {"agree": 3, "disagree": 0}, "mean_difference": 0.177, "mean_absolute_difference_as_percent_of_the_mean_size": 14.1, "mean_absolute_difference_in_changes_between_members_as_percent_of_their_mean_size": 25.5}}}, {"quantity": "the energy for the atom to leave with its ligands, in eV", "methods_and_checks": ["A model of a step in thermal atomic layer etching. Materials and reagents are varied systematically, so this pair needn't be a known or workable etch. Each value is the energy of its equation's right side less the left, so a large positive one is a very unfavourable step. What isn't in square brackets is a gas. Each gas is the one written molecule, though some would condense or form dimers, as those of Al and Ga do strongly. Plane-wave PAW DFT, with no zero-point terms. Learned potentials proposed the structures, r²SCAN+rVV10 converged them, and any other method is a single point on those. RPBE has no dispersion term, so can put a state that dispersion binds, as it does a large adsorbed molecule, far too high. This sort missed our check against the temperatures at which chlorosilanes and TiCl₄ begin to etch fluoride powders, which tests only an order. Over 17 cases, the energy of an atom's whole removal from one flat face in r²SCAN+rVV10 put 28 of 38 like pairs (74%) in the measured order, where the mark was 75% and chance gives 50%. Those cases rest on seven slabs, and no other ligand or sort of surface was tested. With two or more ligands on the atom, one search alone can miss a far lower form. "], "members": [{"member": "1", "note": "[Sc with 1 NH₂] → [vacancy] + ScF₂(NH₂). In r²SCAN+rVV10 the vacancy can heal by 0.5 eV. Its own record lists a doubt.", "r²SCAN+rVV10": 5.31, "HSE06-D3(BJ)": 5.73, "rev-vdW-DF2": 5.0, "RPBE": 4.61, "ωB97M-V": 5.42}, {"member": "2", "note": "[Sc with 2 NH₂] → [vacancy] + ScF(NH₂)₂. In r²SCAN+rVV10 the vacancy can heal by 0.5 eV. Its own record lists a doubt.", "r²SCAN+rVV10": 5.46, "HSE06-D3(BJ)": 5.89, "rev-vdW-DF2": 5.14, "RPBE": 4.64, "ωB97M-V": 5.55}, {"member": "3", "note": "[Sc with 3 NH₂] → [vacancy] + Sc(NH₂)₃. With 3 NH₂, 1 NH₂ lies under the surface, and no way there was calculated. So that state's energy isn't that of binding on top. By a learned potential, the surface with 3 NH₂ on its Sc atom and 3 F fewer is metastable by about 0.3 eV. In r²SCAN+rVV10 the vacancy can heal by 0.5 eV. Its own record lists a doubt.", "r²SCAN+rVV10": 5.45, "HSE06-D3(BJ)": 5.88, "rev-vdW-DF2": 5.14, "RPBE": 4.39, "ωB97M-V": 5.49}], "agreement": {"margin": 0.03, "all methods but RPBE": {"on_each_member's_sign": {"agree": 3, "disagree": 0}, "on_each_pair's_order": {"agree": 2, "disagree": 0, "too_close_to_tell": 1}}, "all methods": {"on_each_member's_sign": {"agree": 3, "disagree": 0}, "on_each_pair's_order": {"agree": 0, "disagree": 1, "too_close_to_tell": 2}}, "HSE06-D3(BJ) against r²SCAN+rVV10": {"on_each_member's_sign": {"agree": 3, "disagree": 0}, "on_each_pair's_order": {"agree": 2, "disagree": 0, "too_close_to_tell": 1}, "mean_difference": 0.427, "mean_absolute_difference_as_percent_of_the_mean_size": 7.9, "mean_absolute_difference_in_changes_between_members_as_percent_of_their_mean_size": 6.7}, "rev-vdW-DF2 against r²SCAN+rVV10": {"on_each_member's_sign": {"agree": 3, "disagree": 0}, "on_each_pair's_order": {"agree": 2, "disagree": 0, "too_close_to_tell": 1}, "mean_difference": -0.313, "mean_absolute_difference_as_percent_of_the_mean_size": 5.8, "mean_absolute_difference_in_changes_between_members_as_percent_of_their_mean_size": 6.7}, "ωB97M-V against r²SCAN+rVV10": {"on_each_member's_sign": {"agree": 3, "disagree": 0}, "on_each_pair's_order": {"agree": 2, "disagree": 0, "too_close_to_tell": 1}, "mean_difference": 0.08, "mean_absolute_difference_as_percent_of_the_mean_size": 1.5, "mean_absolute_difference_in_changes_between_members_as_percent_of_their_mean_size": 46.7}, "RPBE against r²SCAN+rVV10": {"on_each_member's_sign": {"agree": 3, "disagree": 0}, "on_each_pair's_order": {"agree": 0, "disagree": 1, "too_close_to_tell": 2}, "mean_difference": -0.86, "mean_absolute_difference_as_percent_of_the_mean_size": 15.9, "mean_absolute_difference_in_changes_between_members_as_percent_of_their_mean_size": 240.0}}}, {"quantity": "the energy of the whole removal from this site, in eV", "methods_and_checks": ["A model of a step in thermal atomic layer etching. Materials and reagents are varied systematically, so this pair needn't be a known or workable etch. Each value is the energy of its equation's right side less the left, so a large positive one is a very unfavourable step. What isn't in square brackets is a gas. Each gas is the one written molecule, though some would condense or form dimers, as those of Al and Ga do strongly. Plane-wave PAW DFT, with no zero-point terms. Learned potentials proposed the structures, r²SCAN+rVV10 converged them, and any other method is a single point on those. RPBE has no dispersion term, so can put a state that dispersion binds, as it does a large adsorbed molecule, far too high. This sort missed our check against the temperatures at which chlorosilanes and TiCl₄ begin to etch fluoride powders, which tests only an order. Over 17 cases, the energy of an atom's whole removal from one flat face in r²SCAN+rVV10 put 28 of 38 like pairs (74%) in the measured order, where the mark was 75% and chance gives 50%. Those cases rest on seven slabs, and no other ligand or sort of surface was tested. With two or more ligands on the atom, one search alone can miss a far lower form. "], "members": [{"member": "1", "note": "[surface] + NH₃ → [vacancy] + ScF₂(NH₂) + HF. In r²SCAN+rVV10 the vacancy can heal by 0.5 eV. Its own record lists a doubt.", "r²SCAN+rVV10": 6.33, "HSE06-D3(BJ)": 6.75, "rev-vdW-DF2": 6.02, "RPBE": 5.83, "ωB97M-V": 6.34}, {"member": "2", "note": "[surface] + 2 NH₃ → [vacancy] + ScF(NH₂)₂ + 2 HF. In r²SCAN+rVV10 the vacancy can heal by 0.5 eV. Its own record lists a doubt.", "r²SCAN+rVV10": 7.73, "HSE06-D3(BJ)": 8.08, "rev-vdW-DF2": 7.38, "RPBE": 7.21, "ωB97M-V": 7.69}, {"member": "3", "note": "[surface] + 3 NH₃ → [vacancy] + Sc(NH₂)₃ + 3 HF. In r²SCAN+rVV10 the vacancy can heal by 0.5 eV. Its own record lists a doubt.", "r²SCAN+rVV10": 9.22, "HSE06-D3(BJ)": 9.49, "rev-vdW-DF2": 8.83, "RPBE": 8.67, "ωB97M-V": 9.13}], "agreement": {"margin": 0.03, "all methods but RPBE": {"on_each_member's_sign": {"agree": 3, "disagree": 0}, "on_each_pair's_order": {"agree": 3, "disagree": 0}}, "all methods": {"on_each_member's_sign": {"agree": 3, "disagree": 0}, "on_each_pair's_order": {"agree": 3, "disagree": 0}}, "HSE06-D3(BJ) against r²SCAN+rVV10": {"on_each_member's_sign": {"agree": 3, "disagree": 0}, "on_each_pair's_order": {"agree": 3, "disagree": 0}, "mean_difference": 0.347, "mean_absolute_difference_as_percent_of_the_mean_size": 4.5, "mean_absolute_difference_in_changes_between_members_as_percent_of_their_mean_size": 5.2}, "rev-vdW-DF2 against r²SCAN+rVV10": {"on_each_member's_sign": {"agree": 3, "disagree": 0}, "on_each_pair's_order": {"agree": 3, "disagree": 0}, "mean_difference": -0.35, "mean_absolute_difference_as_percent_of_the_mean_size": 4.5, "mean_absolute_difference_in_changes_between_members_as_percent_of_their_mean_size": 2.8}, "ωB97M-V against r²SCAN+rVV10": {"on_each_member's_sign": {"agree": 3, "disagree": 0}, "on_each_pair's_order": {"agree": 3, "disagree": 0}, "mean_difference": -0.04, "mean_absolute_difference_as_percent_of_the_mean_size": 0.6, "mean_absolute_difference_in_changes_between_members_as_percent_of_their_mean_size": 3.5}, "RPBE against r²SCAN+rVV10": {"on_each_member's_sign": {"agree": 3, "disagree": 0}, "on_each_pair's_order": {"agree": 3, "disagree": 0}, "mean_difference": -0.523, "mean_absolute_difference_as_percent_of_the_mean_size": 6.7, "mean_absolute_difference_in_changes_between_members_as_percent_of_their_mean_size": 1.7}}}, {"quantity": "the energy of the whole removal from the bulk crystal, in eV", "methods_and_checks": ["A model of a step in thermal atomic layer etching. Materials and reagents are varied systematically, so this pair needn't be a known or workable etch. Each value is the energy of its equation's right side less the left, so a large positive one is a very unfavourable step. What isn't in square brackets is a gas. Each gas is the one written molecule, though some would condense or form dimers, as those of Al and Ga do strongly. Plane-wave PAW DFT, with no zero-point terms. Learned potentials proposed the structures, r²SCAN+rVV10 converged them, and any other method is a single point on those. RPBE has no dispersion term, so can put a state that dispersion binds, as it does a large adsorbed molecule, far too high. This sort missed our check against the temperatures at which chlorosilanes and TiCl₄ begin to etch fluoride powders, which tests only an order. Over 17 cases, the energy of an atom's whole removal from one flat face in r²SCAN+rVV10 put 28 of 38 like pairs (74%) in the measured order, where the mark was 75% and chance gives 50%. Those cases rest on seven slabs, and no other ligand or sort of surface was tested. With two or more ligands on the atom, one search alone can miss a far lower form. "], "members": [{"member": "1", "note": "[Sc's share of the crystal] + NH₃ → ScF₂(NH₂) + HF. Its own record lists a doubt.", "r²SCAN+rVV10": 5.05, "HSE06-D3(BJ)": 4.92, "rev-vdW-DF2": 4.51, "RPBE": 3.74, "ωB97M-V": 5.03}, {"member": "2", "note": "[Sc's share of the crystal] + 2 NH₃ → ScF(NH₂)₂ + 2 HF. Its own record lists a doubt.", "r²SCAN+rVV10": 6.45, "HSE06-D3(BJ)": 6.25, "rev-vdW-DF2": 5.87, "RPBE": 5.12, "ωB97M-V": 6.39}, {"member": "3", "note": "[Sc's share of the crystal] + 3 NH₃ → Sc(NH₂)₃ + 3 HF. Its own record lists a doubt.", "r²SCAN+rVV10": 7.94, "HSE06-D3(BJ)": 7.66, "rev-vdW-DF2": 7.32, "RPBE": 6.58, "ωB97M-V": 7.83}], "agreement": {"margin": 0.03, "all methods but RPBE": {"on_each_member's_sign": {"agree": 3, "disagree": 0}, "on_each_pair's_order": {"agree": 3, "disagree": 0}}, "all methods": {"on_each_member's_sign": {"agree": 3, "disagree": 0}, "on_each_pair's_order": {"agree": 3, "disagree": 0}}, "HSE06-D3(BJ) against r²SCAN+rVV10": {"on_each_member's_sign": {"agree": 3, "disagree": 0}, "on_each_pair's_order": {"agree": 3, "disagree": 0}, "mean_difference": -0.203, "mean_absolute_difference_as_percent_of_the_mean_size": 3.1, "mean_absolute_difference_in_changes_between_members_as_percent_of_their_mean_size": 5.2}, "rev-vdW-DF2 against r²SCAN+rVV10": {"on_each_member's_sign": {"agree": 3, "disagree": 0}, "on_each_pair's_order": {"agree": 3, "disagree": 0}, "mean_difference": -0.58, "mean_absolute_difference_as_percent_of_the_mean_size": 9.0, "mean_absolute_difference_in_changes_between_members_as_percent_of_their_mean_size": 2.8}, "ωB97M-V against r²SCAN+rVV10": {"on_each_member's_sign": {"agree": 3, "disagree": 0}, "on_each_pair's_order": {"agree": 3, "disagree": 0}, "mean_difference": -0.0633, "mean_absolute_difference_as_percent_of_the_mean_size": 1.0, "mean_absolute_difference_in_changes_between_members_as_percent_of_their_mean_size": 3.1}, "RPBE against r²SCAN+rVV10": {"on_each_member's_sign": {"agree": 3, "disagree": 0}, "on_each_pair's_order": {"agree": 3, "disagree": 0}, "mean_difference": -1.33, "mean_absolute_difference_as_percent_of_the_mean_size": 20.6, "mean_absolute_difference_in_changes_between_members_as_percent_of_their_mean_size": 1.7}}}]}